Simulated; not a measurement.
{"formula": "ScCo5P2", "space_group": "Immm", "property": "magnetic ground state among collinear orders", "method": {"name": "r²SCAN", "program": "dft", "known_error": "On metals of V to Ni other than oxides and halides in our tests, it told rightly whether a magnet has a net moment or is an antiferromagnet in 82 of 96, made strong magnets' net moments 14% too large on average, and gave moments to 13 of 22 that have no magnetic order. Its competing phases and elements may have used any of our builds. Put on one zero, their energies agreed within 0.13 meV per atom in nine of ten, but about one magnetic run in fifty ended in another state."}, "notes": ["The moments are spins alone, and a site's is that within a sphere whose radius is about 0.4 of its atom's shortest bond.", "A label such as Co1 counts that element's sites, in the structure's order.", "r²SCAN puts the magnetic metals Cr, Fe and Co too low in energy beside many of their compounds, so one that has been made can seem unstable, most of all where that element is among its competing phases.", "Plain r²SCAN's moments in the antiferromagnetic metals that we tested were about right where the measured ones are large, but 1 to 2 μB too high where those are about 2 μB or less. Plain r²SCAN also gives moments, small or large, to many metals that have no magnetic order."], "caution": "Some of these results are doubtful; see the notes after them.", "structure": {"cell": {"a": 3.457, "b": 6.404, "c": 8.609}, "sites": [["Sc", "2a", 0, 0, 0], ["Co", "2d", 0.5, 0, 0.5], ["Co", "8l", 0, 0.1927, 0.3532], ["P", "4j", 0.5, 0, 0.248]], "relaxed_in": "r²SCAN", "starting_structure": "a calculated one from the Alexandria database"}, "values": {"magnetic_order": "antiferromagnetic", "kind_of_order_is_decided_in_this_method": true, "net_moment_μB_per_formula_unit": 0.0, "site_moments_μB": {"Sc": [0.06, -0.06], "Co1": [1.4, -1.4], "Co2": [0.83, -0.83]}, "list_of_orders": [{"order": "the ground state's order (spins opposed in none of the Co2–Co2 pairs at 2.46 Å, none of the Co1–Co2 pairs at 2.47 Å, none of the Co2–Co2 pairs at 2.52 Å, all at 2.57 Å, none of the Co1–Co1 pairs at 3.47 Å and all of the Co1–Co2 pairs at 3.60 Å)", "energy_meV_per_magnetic_atom": -7.3}, {"order": "parallel spins (0.6 to 1.2 μB on Co)", "energy_meV_per_magnetic_atom": 0}, {"order": "spins opposed in all of the Co2–Co2 pairs at 2.46 Å, half of the Co1–Co2 pairs at 2.47 Å, none of the Co2–Co2 pairs at 2.52 Å, half at 2.57 Å, all of the Co1–Co1 pairs at 3.47 Å and all of the Co1–Co2 pairs at 3.60 Å (0.4 to 1.2 μB on Co)", "energy_meV_per_magnetic_atom": 3.6}]}, "ground_state": {"method": "r²SCAN", "program": "dft", "energy_above_hull_meV_per_atom": 139}, "notes_on_the_results": {"notes": ["By their coarse meshes of k-points, the list's energies can be several meV off.", "Spins are parallel out to 2.53 Å, and opposed in all of the Co2–Co2 pairs at 2.59 Å and in none of the Co1–Co1 pairs at 3.46 Å. The spins form (001) layers 1.3 to 1.8 Å apart, three up and three down.", "This is the lowest state found from 14 collinear starts. The list's distances and energies, per Co, are from rougher runs with fewer k-points, on the structure relaxed from parallel spins. With the two compared states relaxed and with the full k-points, this state lies 8.5 meV per Co below parallel spins. The list leaves out further states, from +4.9 up."]}}